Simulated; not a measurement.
{"formula": "NaAlCrF6", "space_group": "Imma", "property": "band gap", "method": {"name": "HSE06, without phonons or spin–orbit coupling", "program": "dft", "known_error": "In our tests on 44 magnetic insulators of 3d metals, HSE06 missed the measured gap, mostly an edge of absorption, by 0.7 eV on average, and was usually too wide."}, "notes": ["The least direct gap is taken within one spin.", "Excitations within a partly filled d shell can absorb light far below this gap.", "Coordinates of k are in the reciprocal axes of the conventional cell.", "The remaining notes are on the crystal's structure and ground state.", "r²SCAN+U can choose the wrong magnetic order, or give one to a crystal that really has none."], "caution": "The crystal's structure or ground state is in some doubt; see the notes after the results.", "structure": {"cell": {"a": 6.903, "b": 6.735, "c": 9.8}, "sites": [["Na", "4e", 0, 0.25, 0.5543], ["Cr", "4a", 0, 0, 0], ["Al", "4c", 0.25, 0.25, 0.25], ["F", "4e", 0, 0.25, 0.2046], ["F", "4e", 0, 0.25, 0.9025], ["F", "16j", 0.2834, 0.0643, 0.1208]], "relaxed_in": "r²SCAN+U (U = 1 eV on Cr)", "starting_structure": "a guess, made by putting other elements into a known structure and scaling its cell"}, "values": {"band_gap_eV": 3.92, "gap_type": "indirect, but nearly direct", "valence_top_at": "zone-boundary point k = (0, 0, 1)", "conduction_bottom_at": "Γ", "least_direct_gap_eV": 3.93, "least_direct_gap_at": "Γ", "sizes_of_the_largest_moments_within_atomic_spheres_μB": {"Cr": 3.12}}, "ground_state": {"method": "r²SCAN+U", "program": "dft", "energy_above_hull_meV_per_atom": 89, "band_gap_eV": 2.13, "magnetic_order": "ferromagnetic", "kind_of_order_is_decided_in_this_method": false}, "notes_on_the_results": {"notes": ["Both edges belong to the majority spin.", "The remaining notes are on the crystal's structure and ground state.", "The crystal's relaxation moved far from the starting structure.", "The lowest calculated mixture of competing phases rests on the fitted energy of Cr, with which that metal's compounds are usually off by 0.1 eV for each of its atoms, and seldom by over 0.3. Alloys and other metal-rich compounds of Cr are left out in r²SCAN+U, and one of them might lower the mixture.", "The magnetic order is undecided, since the lowest states are too close to rank with confidence.", "The gap depends on the order: in r²SCAN+U and on the same k-points, another state, with opposed spins and no net moment, has a gap that is 0.13 eV wider."]}, "run_times": {"this_property": ["HSE06 single point with band energies (18 atoms, 3×3×3 k-mesh, bands at 5 k-points, spin-polarised): 39 s on 16 vCPUs (Intel Xeon)."]}}